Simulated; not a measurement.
{"formula": "Yb4Al6PoO12", "space_group": "I-43m", "property": "relaxed structure and formation energy", "method": {"name": "r²SCAN", "program": "our DFT code", "known_error": "On oxides and halides in our tests, it missed measured formation enthalpies by 0.07 eV per atom and volumes by 1% on average."}, "notes": ["The values with spin–orbit coupling rest on a further run, with no atom moved. All the others leave it out. In our tests on six compounds, our DFT code and VASP differed by 0.01 eV per atom on average in the coupling's effect on the formation energy.", "The hull is built from a list of measured and predicted phases of these elements, in the same method. Most of those were relaxed by a learned potential and then loosely by DFT, which in a few left the potential's cell as it was.", "Without spin–orbit coupling, which lowers free atoms of Tl, Pb, Bi and Po, the cohesive energy is too high.", "The density takes Po's mass number as 209.", "Our list of phases has no other structure of this formula, so none was compared.", "Nearly all the compounds of Po from which the hull is built are copies of like elements' compounds, so a missing competing phase is likelier than usual.", "r²SCAN binds trivalent Yb too weakly, by about 0.6 eV for each Yb atom beyond its usual error, and divalent YbCl₂ by 0.4, in our tests against measurement.", "Polonium has no stable isotope, so this crystal is radioactive.", "Its two gaps alone don't show whether spin–orbit coupling has inverted the bands.", "With spin–orbit coupling a gap in r²SCAN is usually too narrow, unless the bands are inverted, so it needn't be nearer the real one than the gap without."], "caution": "Some of these results are doubtful; see the notes after them.", "values": {"formation_energy_eV_per_atom": -3.132, "energy_above_hull_meV_per_atom": 9, "cohesive_energy_eV_per_atom": 6.0, "band_gap_eV": 0.19, "gap_is_direct": false, "least_direct_gap_eV": 0.21, "density_g_per_cm3": 5.37, "volume_Å3_per_atom": 16.87, "magnetic_order": "none", "formation_energy_with_spin_orbit_eV_per_atom": -3.109, "band_gap_with_spin_orbit_eV": 0.09, "least_direct_gap_with_spin_orbit_eV": 0.1, "dimensions_of_bonding": 3, "is_polar": false, "nearest_neighbours_Å": {"Al–O": 1.75, "Yb–O": 2.29, "Yb–Po": 3.16}, "neighbours": {"Yb": "6 O (3 at 2.29 and 3 at 3.10 Å) and 1 Po at 3.16 Å", "Al": "4 O at 1.75 Å [AlO₄ tetrahedron, angles 106 to 117°]", "Po": "4 Yb at 3.16 Å [tetrahedron]", "O": "2 Al at 1.75 Å (136° apart) and 2 Yb at 2.29 and 3.10 Å"}, "shortest_distances_of_other_pairs_Å": {"Al–Al": 3.25, "Yb–Al": 3.35}, "lowest_mixture_of_other_formulas": [{"formula": "Al2O3", "space_group": "R-3c", "share_of_atoms": 0.46, "formation_energy_eV_per_atom": -3.308, "structure_is_from": "the Materials Project"}, {"formula": "Yb2AlO4", "space_group": "I4/mmm", "share_of_atoms": 0.43, "formation_energy_eV_per_atom": -3.435, "structure_is_by_analogy": true}, {"formula": "YbPo", "space_group": "Fm-3m", "share_of_atoms": 0.087, "formation_energy_eV_per_atom": -1.506}, {"formula": "YbAl2", "space_group": "Fd-3m", "share_of_atoms": 0.023, "formation_energy_eV_per_atom": -0.492, "structure_is_from": "the Materials Project"}], "energy_above_that_mixture_meV_per_atom": 9}, "structure": {"cell": {"a": 9.19}, "sites": [["Yb", "8c", 0.1984, 0.1984, 0.1984], ["Al", "12d", 0.25, 0.5, 0], ["Po", "2a", 0, 0, 0], ["O", "24g", 0.1499, 0.1499, 0.4377]], "relaxed_in": "r²SCAN", "before_relaxation": {"source": "a guess, made by putting other elements into another crystal's structure, with its cell estimated from like compounds, by learned potentials and a fit to DFT's volumes", "space_group": "I-43m", "cell": {"a": 9.163}, "sites": [["Yb", "8c", 0.1919, 0.1919, 0.1919], ["Al", "12d", 0.25, 0.5, 0], ["Po", "2a", 0, 0, 0], ["O", "24g", 0.1486, 0.1486, 0.4338]]}}, "notes_on_the_results": {"notes": ["DFT reaches this structure both by itself and after a learned potential has taken the relaxation's first steps. No distortion of lower symmetry was looked for, except any that an order of spins or orbitals brings, so the crystal may be unstable against one.", "With a gap as narrow as this crystal's, r²SCAN can put the wrong valley lowest, as it does in Ge.", "Through its 6 O, Yb shares edges with 6 Al, and corners with 6 Yb (Yb–O–Yb 125°). Through its 4 O, Al shares edges with 4 Yb, and corners with 4 Al (Al–O–Al 136°). That count leaves out Po.", "The formation energy is relative to fcc Yb, fcc Al, simple cubic Po and O₂ molecules.", "The relaxed crystal is itself among the listed phases, one built by analogy with a form of Ca₄Al₆O₁₂Te.", "No moments survive from a start with parallel spins.", "The band gap is indirect, from H to Γ. The least direct gap lies at Γ. r²SCAN puts ytterbium's filled 4f states too high, so the real gap may be much wider than r²SCAN's."]}, "run_times": {"relaxation_and_ground_state": ["The learned potential PET-MAD, first guess at the structure, which DFT may not use (23 atoms): 12 s on 4 vCPUs (AMD EPYC).", "Our DFT code, r²SCAN single point, 8 runs (23 atoms): from 21 s (32 k-points, light settings) to 46 s (5×5×5 k-mesh) on 4 vCPUs (Intel Xeon), summing to 5.0 min.", "Our DFT code, r²SCAN relaxation (23 atoms, 5×5×5 k-mesh, 10 steps): 91 s on 16 vCPUs (Intel Xeon).", "Our DFT code, r²SCAN relaxation (23 atoms, 3×3×3 k-mesh, 5 steps): 76 s on 4 vCPUs (Intel Xeon).", "Our DFT code, r²SCAN single point with band energies, 2 runs (23 atoms, 4×4×4 k-mesh): 28 s (bands at 26 k-points) and 31 s (bands at 33 k-points) on 16 vCPUs (Intel Xeon).", "Our DFT code, r²SCAN+SOC single point with band energies, 2 runs (23 atoms, 32 k-points): 1.8 min (bands at 8 k-points) and 7.3 min (with a search for the band edges over many further k-points) on 16 vCPUs (Intel Xeon).", "Together these used 3.5 vCPU-hours."]}}